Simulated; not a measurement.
{"formula": "KTlCa2F8", "space_group": "Pmmm", "property": "orbital make-up of the electronic states", "method": {"name": "r²SCAN, with Löwdin's projections of the states", "program": "our DFT code", "known_error": "In our tests on 61 crystals, our DFT code and VASP agreed within 0.05 eV on a centre and 1 point on a share nine times in ten, but another choice of orbitals often changes a share by 10 to 60% of itself, and typically moves a centre by 0.1 eV, or by 0.3 for an early metal's d and 0.7 for a metal's p."}, "notes": ["Our DFT code projects the states on free atoms' orbitals, made orthogonal by Löwdin's method, and our own script averages over energy, so counts and shares are approximate.", "A shell's centre is the mean energy of the middle 80% of its filled states, over all its element's atoms, and its marks are the means around their 10% and 90% points. Its count includes its share of the bonds, so a formally empty shell has one too.", "What a shell has below the lowest energy that is counted, as in the 2s bands of N, O and F, is left out, so its count can be short.", "Energies are from the valence-band top, and states are counted down to −12 eV, or −17 for K 3p and Tl 6s. A shell may have gaps between its marks, so its centre is a mean and needn't be a level. Weight in a distant band can pull a mark far out, and the centre too.", "The shares of the highest filled and the lowest empty state are means over any states that are degenerate with them. Those within 0.3 eV can differ, since a flatter band nearby can outweigh that state.", "The rest of the states lies in shells that aren't named, such as most elements' outer s, or in no orbital, as between the atoms. Most metals' empty p shells aren't projected on, so their neighbours' counts and shares take in part of that weight.", "The empty d shell of Ca is projected on for the shares, and not for the counts.", "The d shell of Ca is wide enough to take in part of the neighbours' states, so its weight in the filled states can be too high.", "These states are calculated without spin–orbit coupling, which would split Tl 6p.", "The remaining notes are on the crystal's structure and ground state.", "The gap of a halide in r²SCAN is typically 25 to 35% too narrow, by our tests."], "values": {"filled_shells": {"K 3p": {"electrons_per_atom": 6.0, "centre_eV": -8.98, "lower_mark_eV": -9.1, "upper_mark_eV": -8.8}, "Tl 6s": {"electrons_per_atom": 0.7, "centre_eV": -5.35, "lower_mark_eV": -5.6, "upper_mark_eV": -4.9}, "Tl 6p": {"electrons_per_atom": 0.5, "centre_eV": -3.38, "lower_mark_eV": -3.7, "upper_mark_eV": -2.4}, "F 2p": {"electrons_per_atom": 5.7, "centre_eV": -1.96, "lower_mark_eV": -3.6, "upper_mark_eV": -0.8}}, "shares_within_0.3_eV_of_the_valence_band_top_percent": {"F 2p": 98, "Ca 3d": 1, "the rest": 2}, "shares_within_0.3_eV_of_the_conduction_band_bottom_percent": {"Tl 6s": 51, "F 2p": 29, "Ca 3d": 1, "the rest": 18}, "shares_of_the_highest_filled_state_percent": {"F 2p": 98, "Ca 3d": 1, "the rest": 1}, "shares_of_the_lowest_empty_state_percent": {"Tl 6s": 49, "F 2p": 26, "Ca 3d": 1, "the rest": 24}}, "structure": {"cell": {"a": 4.01, "b": 5.576, "c": 7.693}, "sites": [["K", "1a", 0, 0, 0], ["Tl", "1c", 0, 0, 0.5], ["Ca", "2t", 0.5, 0.5, 0.2431], ["F", "2o", 0.5, 0.2753, 0], ["F", "2p", 0.5, 0.2348, 0.5], ["F", "4u", 0, 0.2603, 0.2838]], "relaxed_in": "r²SCAN", "starting_structure": "a calculated one from the Alexandria database"}, "ground_state": {"method": "r²SCAN", "program": "our DFT code", "energy_above_hull_meV_per_atom": 50, "magnetic_order": "none"}, "notes_on_the_results": {"notes": ["The highest energy at which K 3p holds most of the states is −8.85 eV, and the next band begins 3.10 eV above that."]}, "run_times": {"this_property": ["Our DFT code, r²SCAN single point with density of states, 2 runs (12 atoms, 120 k-points, 1,120-point k-mesh for the density of states): 14 to 24 s each on 16 vCPUs (Intel Xeon).", "Of these, the runs added for the analysis of the shells (methods run: r²SCAN) used 3.7 vCPU-minutes.", "Of these, the runs added for the analysis of the band edges (methods run: r²SCAN) used 6.4 vCPU-minutes.", "A calculation may also rest on runs that weren't added for it."]}}